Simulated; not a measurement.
{"step": "TiCl4* → TiCl3* + Cl*", "covered_by": "Ti*, 24 in the cell, or 17.6 a nm²", "face": "C54-TiSi₂(111)", "about": "Part of a network of reactions for the thermal atomic layer deposition of TiSi2 on itself. The slab was cut from the crystal at rev-vdW-DF2's lattice (a = 4.805, b = 8.267, c = 8.541 Å), and is 6.9 Å thick, with its lowest 42% of atoms held and Si outermost. In rev-vdW-DF2 it had the lowest surface energy of 26 endings of 9 low-index faces that aren't polar, each in its smallest cell, at chemical potentials midway between those of the film's equilibria with its two neighbouring solids. In rev-vdW-DF2's tests of this slab with Cl, CO and an adatom, a finer k-mesh than the energies' moved an energy of adsorption by up to 0.01 eV (1.1%), a wider cell (where the site was the same) by 0.006 eV (0.5%), and more held layers by 0.04 eV (3.5%), where the percentages are of those energies' mean size. The film is taken to be this form of the crystal, though it may grow in another, or be amorphous.", "method": "Plane-wave PAW DFT in our DFT code. rev-vdW-DF2 made the structures and vibrations, from starts that learned potentials proposed, and r²SCAN+rVV10, optB88-vdW and RPBE are single points on those structures. optB88-vdW is close kin to rev-vdW-DF2, so their agreement shows little. RPBE has no dispersion, so it binds large fragments too weakly, to the slab and to each other. A star marks what is adsorbed. Energies are electronic, with no zero-point energy unless they say so. PET-MAD ran with D3 dispersion. The slab is Ti24Si48, with its lowest 30 atoms held, in a cell of 1.36 nm² by 25 Å, with a dipole correction. Its k-mesh is 2×2 shifted for structures and 3×3 for energies, which are extrapolated from a Gaussian smearing of 0.2 eV. Each energy had a search for lower electronic states. rev-vdW-DF2's also tested for a magnet, and the other methods have spin only where it found one. In a bond or a structure the slab's atoms are marked (s) and the layer's (l), and z is from the slab's highest atom under the layer alone. Atoms count as bonded within 1.22 times the sum of their covalent radii plus 0.1 Å, and hollows of different stacking aren't told apart. Wavenumbers are with the slab held still, so by the reduced mass the stretch of a bond to one of its atoms is too low, by up to about half where that atom is much the lighter. The layer is held still too, so the stretch of a heavy atom's bond to one of its light atoms can be several times too low. The layer serves as the surface. Its atoms stay near their places in the lowest arrangement found in which all touch the slab, and none of the slab's moves by over about 1.8 Å. Each energy is taken against that layer alone. Whatever the equation names is added to the whole layer. Whether such a layer would form, or last at a process's temperature, isn't tested here. Each reactant and product is at its lowest found, in a cell of its own with the whole layer.", "the_layer_alone_in_rev-vdW-DF2": {"copies_by_their_bonds": {"Ti to 2 Si": 6, "Ti to 1 Si": 6, "Ti to 4 Si and 2 Ti": 6, "Ti to 3 Si and 1 Ti": 6}, "contacts_of_bonding_length_between_copies": {"Ti–Ti": 78}, "it_rebuilds_the_face": "It moves atoms of the slab by up to about 0.9 Å."}, "search": "The learned potential PET-MAD began 18 scans and 40 guesses with the bonds half made, and refined the lowest. DFT tried 2 of its lowest paths, and a lower one may exist. Moves between sites are taken to be faster than the step.", "known_errors": ["Against 15 barriers of small molecules on Ru, Rh, Ir and NiAl, derived from measurements (three are those of functionals that match molecular beams, one of them RPBE), the mean absolute error was 0.41 eV (46% of the mean size) in rev-vdW-DF2, 0.50 (55%) in r²SCAN+rVV10, 0.35 (39%) in optB88-vdW and 0.16 (18%) in RPBE. On average rev-vdW-DF2 put the 7 from the gas 0.56 eV (77%) too low, the 5 splittings on the surface 0.29 eV (31%) too low and the 3 recombinations 0.28 eV (22%) too high. In rev-vdW-DF2, 29 differences between them of over 0.2 eV (0.87 on average) were 58% off, and 86% had the right sign. So rev-vdW-DF2 missed our pass mark (0.2 eV and 25%, with differences under 50% off and 85% right in sign). RPBE met it. Trends between faces are barely tested. No measured case had a halogen, a precursor or a large ligand, or was on Mo or a silicide.", "In all 26 whole reactions that were checked against tabulated enthalpies (of metal halides, carbonyls and RuO₄), all four methods put the way from the gaseous precursor to the film too far uphill, by a mean 1.6 to 1.9 eV a molecule (47% to 57% of the mean size). Their spread doesn't show this error, and how it's shared among the steps is unknown.", "That check is of clean faces. Among spectators only two values were checked, water's binding among O on Ru and CO's barrier to burning among O on Rh (with 0.44 of a layer, against the measured 0.5), and the mean absolute error was 0.18 eV (20% of the mean size) in rev-vdW-DF2, 0.33 (37%) in r²SCAN+rVV10, 0.18 (21%) in optB88-vdW and 0.27 (30%) in RPBE. These are too few for a pass.", "A lower arrangement may exist. A fragment that is no step's reactant has seldom had such a start.", "Of 161 random states and tops on covered faces, a search twice as long from another seed found one lower by over 0.1 eV for 29 (18%), by 1.12 eV at most, and only a higher one for 25. It found one for 1 of the 2 that had none.", "In 14 random cases with no spin in the narrower cells, VASP's r²SCAN+rVV10 gave the saddles' heights over their two ends within 0.008 eV of this program's on average (1.0% of their mean size), and 0.04 eV at worst."], "outcome": "The top is a saddle that was converged on DFT's forces, with a negative curvature along its mode. DFT relaxations from its two sides gave the structures before and after it. Those could stop at 0.05 eV/Å, so either may be a shelf and no true minimum.", "top_above_the_reactants_eV": {"covered": {"rev-vdW-DF2": 0.19, "r²SCAN+rVV10": 0.27, "optB88-vdW": 0.16, "RPBE": 0.05, "range": "0.22 eV, 131% of their mean size (0.11 eV without RPBE)"}, "clean": {"rev-vdW-DF2": 0.25, "r²SCAN+rVV10": 0.24, "optB88-vdW": 0.21, "RPBE": -0.05}}, "top_above_the_free_molecule_eV": {"covered": {"rev-vdW-DF2": -5.72, "r²SCAN+rVV10": -5.91, "optB88-vdW": -5.76, "RPBE": -4.04, "range": "1.87 eV, 35% of their mean size (0.19 eV without RPBE)", "signs": "agree"}, "clean": {"rev-vdW-DF2": -0.52, "r²SCAN+rVV10": -0.52, "optB88-vdW": -0.58, "RPBE": 0.63}}, "rise_of_the_top_from_the_clean_face_eV": {"rev-vdW-DF2": -5.2, "r²SCAN+rVV10": -5.38, "optB88-vdW": -5.17, "RPBE": -4.66, "range": "0.72 eV, 14% of their mean size (0.21 eV without RPBE)", "signs": "agree"}, "rates": {"about": "By transition-state theory, at kT/h over the highest in free energy of the top and the two sides, with no tunnelling, diffusion or count of equivalent paths. Where two fragments meet, a constant is per site, and is to be multiplied by both coverages. The adsorbate's atoms vibrate harmonically on a rigid slab, with imaginary modes and those under 50 cm⁻¹ raised to that, which understates the entropy of what is loosely bound. They leave out the layer's own vibrations and the entropy of its arrangements. The products apart have no energy here, so no rise to them is counted.", "°C": [200, 300, 400], "forward": {"rev-vdW-DF2_zero_point_change_to_the_top_eV": -0.01, "rev-vdW-DF2_prefactor_over_the_top_at_300_°C_per_s": "5.9e+12", "log10_rate_constant_per_s": {"rev-vdW-DF2": [10.9, 11.3, 11.5], "r²SCAN+rVV10": [10.0, 10.5, 10.9], "optB88-vdW": [11.2, 11.5, 11.7], "RPBE": [12.3, 12.4, 12.5], "range": [2.3, 1.9, 1.6], "range_without_RPBE": [1.2, 1.0, 0.8]}}, "from_the_gas": {"about": "Of an ideal gas that is trapped at every collision, and then either leaves or takes this step, on 15 sites a nm².", "collisions_per_site_and_s_at_10_Pa": [5900.0, 5300.0, 4900.0], "log10_chance_per_collision": {"rev-vdW-DF2": [0.0, 0.0, 0.0], "r²SCAN+rVV10": [0.0, 0.0, 0.0], "optB88-vdW": [0.0, 0.0, 0.0], "RPBE": [0.0, 0.0, 0.0], "range": [0.0, 0.0, 0.0], "range_without_RPBE": [0.0, 0.0, 0.0]}}}, "in_rev-vdW-DF2": {"apart": {"TiCl4*": "Ti to 6 Ti; Cl to 4 Ti; Cl to 2 Ti (×2); Cl to 1 Ti", "Cl*": "Cl to 2 Ti"}, "along_the_path": {"before": {"eV_against_the_top_on_the_structures_mesh": -0.17, "parting_Ti1–Cl2_Å": 2.62, "bonded": "Ti to 6 Ti; Cl to 4 Ti; Cl to 2 Ti (×2); Cl to 1 Ti"}, "top": {"eV_against_the_top_on_the_structures_mesh": 0.0, "parting_Ti1–Cl2_Å": 3.4, "bonded": "Ti to 6 Ti; Cl to 2 Ti (×3); Cl to 1 Ti"}, "after": {"eV_against_the_top_on_the_structures_mesh": -0.53, "parting_Ti1–Cl2_Å": 5.23, "bonded": "Ti to 6 Ti; Cl to 2 Ti (×3); Cl to 1 Ti"}}, "at_the_top": {"bonds_to_the_slab_Å": {"Ti1–Ti(l)": [2.67, 2.88, 2.89, 2.89, 3.19, 3.25], "Cl2–Ti(l)": [2.44, 2.58], "Cl3–Ti(l)": [2.51, 2.56], "Cl4–Ti(l)": [2.37], "Cl5–Ti(l)": [2.42, 2.59]}, "own_bonds_Å": {"Ti1–Cl3": 2.5, "Ti1–Cl4": 2.51, "Ti1–Cl5": 2.46}, "bader_charge_e": -2.2, "bader_charges_e": {"Ti1": 0.77, "Cl2": -0.77, "Cl3": -0.76, "Cl4": -0.7, "Cl5": -0.74}, "work_function_eV": {"the_layer_alone": 3.52, "with_it": 3.93}, "moment_of_the_cell_μB": {"the_layer_alone": 4.54, "with_it": 1.07}, "wavenumbers_cm-1": "76i 74 85 101 118 128 146 155 171 187 203 219 236 267 279", "structure_Å": "Ti1 0.00 0.00 3.28; Cl2 3.08 -1.35 3.81; Cl3 1.61 1.74 4.08; Cl4 -1.77 0.96 4.78; Cl5 -0.82 -2.18 4.08; Ti(l) 0.97 1.87 1.65; Ti(l) -1.99 -2.08 1.78; Ti(l) -2.57 1.09 2.56; Ti(l) 0.76 -2.98 2.44; Ti(l) -0.98 0.20 0.57; Ti(l) 1.73 -0.76 1.09; Ti(l) 3.92 -2.14 1.66; Ti(l) 3.46 0.86 2.54"}}, "notes": ["Where a top lies below the reactants or the products, the barrier is only the rise to the higher of those."], "doubts": ["Some of these results are doubtful; see the notes after them."], "notes_on_the_results": {"doubts": ["On PET-MAD 71 of 112 starts of TiCl4* broke up, so it may split as it lands. Its state is only the lowest that stayed whole.", "Cl* had the program's warning on its electronic state: changed order.", "The top had the program's warning on its electronic state: changed order."]}, "run_times": ["a search for a fragment's layers with the learned potential PET-MAD (104 atoms): 3,936 s on 16 vCPUs (AMD EPYC).", "anneals by molecular dynamics, and relaxations with a learned potential, and not DFT (96 atoms): 111 s on one shared H100.", "relaxations with a learned potential, and not DFT (96 atoms): 1 s on one shared H100.", "rev-vdW-DF2 relaxation of a slab in our DFT code, 5 runs (96 atoms): 176 to 412 s each on 16 vCPUs (AMD EPYC).", "rev-vdW-DF2 single point on a slab in our DFT code, with a search for lower electronic states, 3 runs (96 atoms): 204 to 1,617 s each on 16 vCPUs (AMD EPYC, Intel Xeon).", "a search for a fragment's poses with the learned potential PET-MAD (101 atoms): 1,521 s on 16 vCPUs (AMD EPYC).", "a search for a step's saddles with the learned potential PET-MAD (101 atoms): 649 s on 16 vCPUs (Intel Xeon).", "rev-vdW-DF2 search for a saddle and its ends in our DFT code, with the learned potential PET-MAD choosing the steps (101 atoms): 1,792 s on 16 vCPUs (AMD EPYC).", "r²SCAN+rVV10 single point on a slab in our DFT code, with a search for lower electronic states (96 atoms): 794 s on 16 vCPUs (Intel Xeon).", "optB88-vdW single point on a slab in our DFT code, with a search for lower electronic states (96 atoms): 272 s on 16 vCPUs (AMD EPYC).", "RPBE single point on a slab in our DFT code, with a search for lower electronic states (96 atoms): 392 s on 16 vCPUs (Intel Xeon).", "rev-vdW-DF2 single point on a slab in our DFT code, with a search for lower electronic states (101 atoms): 929 s on 32 vCPUs (Intel Xeon).", "r²SCAN+rVV10 single point on a slab in our DFT code, with a search for lower electronic states (101 atoms): 1,517 s on 32 vCPUs (AMD EPYC).", "optB88-vdW single point on a slab in our DFT code, with a search for lower electronic states (101 atoms): 412 s on 32 vCPUs (AMD EPYC).", "RPBE single point on a slab in our DFT code, with a search for lower electronic states (101 atoms): 437 s on 32 vCPUs (AMD EPYC).", "rev-vdW-DF2 force constants of an adsorbate by finite differences in our DFT code (101 atoms): 1,226 s on 16 vCPUs (AMD EPYC)."]}